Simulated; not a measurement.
{"formula": "Li3AsO4", "space_group": "Pmn2_1", "property": "spin–orbit splittings at the band edges", "method": {"name": "r²SCAN with spin–orbit coupling", "program": "dft", "known_error": "In our tests on 11 semiconductors with no atom heavier than tellurium, r²SCAN's split-off energies were typically 5% under the measured ones (in Carrier and Wei, arXiv:cond-mat/0403409), while its gaps are usually too narrow, and its spin splittings have had only one test against measurement (Sakano et al., arXiv:1205.3005)."}, "notes": ["The bands, and so the gap, were made self-consistent with spin–orbit coupling, with no atom moved.", "Coordinates of k are in the reciprocal axes of the conventional cell.", "The remaining notes are on the crystal's structure and ground state.", "The gap in r²SCAN is typically 20 to 30% too narrow, by our tests."], "structure": {"cell": {"a": 6.25, "b": 5.366, "c": 4.943}, "sites": [["Li", "2a", 0, 0.1655, 0], ["Li", "4b", 0.2478, 0.331, 0.4999], ["As", "2a", 0, 0.8296, 0.4924], ["O", "2a", 0, 0.1285, 0.602], ["O", "2a", 0, 0.8245, 0.1498], ["O", "4b", 0.2219, 0.6804, 0.6047]], "relaxed_in": "r²SCAN", "starting_structure": "a calculated one from the Materials Project"}, "values": {"r²SCAN_gap_without_the_coupling_eV": 5.24, "r²SCAN_gap_with_the_coupling_eV": 5.24, "valence_top_at": "zone-boundary point k = (0, 0.5, 0)", "conduction_bottom_at": "Γ", "valence_spin_splitting_meV": 0, "valence_spin_splitting_coefficient_α_eV_Å": "under 0.05", "conduction_spin_splitting_meV": 0, "conduction_spin_splitting_coefficient_α_eV_Å": "under 0.05"}, "ground_state": {"method": "r²SCAN", "program": "dft", "energy_above_hull_meV_per_atom": 0, "magnetic_order": "none"}, "notes_on_the_results": {"notes": ["Without the coupling, neither edge is a threefold level that lies clear of the other bands, so no split-off energy is given.", "Spins at the valence edge: the band's two branches lie within 1 meV of each other. Near the zone-boundary point k = (0, 0.5, 0) they have no splitting that is linear in k, or one with a coefficient under 0.05 eV Å. The fit gives about 0.010, which is too small to be resolved here.", "Spins at the conduction edge: the band's two branches lie within 1 meV of each other. Near Γ they have no splitting that is linear in k, or one with a coefficient under 0.05 eV Å."]}, "run_times": {"this_property": ["r²SCAN+SOC single point with band energies (16 atoms, 72 k-points, with a search for the band edges over many further k-points): 26 s on 16 vCPUs (AMD EPYC)."]}}